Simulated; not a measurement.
{"material": "amorphous La₇₂Al₂₈ oxide", "nominal_atomic_percent": {"Al": 11.2, "La": 28.8, "O": 60.0}, "how_its_cells_were_made": "The learned potential PET-MAD-S 1.6 cooled 6 melts of about 100 atoms (starting temperature 3600 to 4100 K) at 79 to 91 K/ps, with its pressure corrected to DFT's, to 45% of their starting temperature, and then to 300 K in a few ps. VASP, in r²SCAN+rVV10 without spin, then relaxed each glass's atoms and volume at 0 K. Springs kept the hot anions from pairing. So fast a quench leaves more disorder than a real glass has, and the composition may really crystallise or unmix.", "cell": "Number 6 of 6. One cell's values scatter about the glass's.", "atoms_in_the_cell": {"Al": 11, "La": 29, "O": 60}, "structure": {"method": "A learned potential's quench, last relaxed in r²SCAN+rVV10 by our DFT code.", "cubic_cell_side_angstrom": 11.633, "positions_angstrom": {"Al": [[10.14, 6.01, 11.02], [0.58, 5.94, 8.81], [7.92, 0.78, 0.62], [8.73, 9.6, 7.91], [2.11, 8.26, 7.3], [4.44, 9.64, 10.8], [0.04, 2.17, 4.56], [2.04, 9.81, 2.98], [5.47, 4.23, 8.64], [8.64, 6.75, 2.0], [2.12, 11.23, 0.13]], "La": [[6.55, 0.5, 8.5], [0.33, 9.01, 10.01], [6.3, 6.21, 10.87], [8.04, 8.52, 4.75], [8.62, 6.52, 8.01], [8.07, 9.33, 11.58], [10.61, 2.63, 7.36], [2.85, 6.36, 11.06], [0.84, 2.91, 11.02], [0.15, 7.53, 2.08], [2.31, 1.38, 2.65], [10.51, 11.02, 2.35], [6.5, 3.69, 2.3], [4.88, 7.93, 2.16], [2.44, 3.65, 7.9], [8.4, 3.32, 10.12], [2.7, 0.15, 8.67], [11.3, 9.98, 6.01], [4.92, 2.29, 5.41], [0.53, 5.76, 5.25], [10.11, 3.49, 2.2], [3.05, 4.66, 3.07], [4.51, 2.7, 11.35], [8.11, 4.3, 5.24], [10.16, 0.34, 10.02], [4.67, 10.16, 5.68], [8.26, 0.67, 5.11], [5.02, 6.27, 6.02], [5.45, 11.6, 2.25]], "O": [[1.75, 2.66, 4.55], [10.34, 10.03, 0.06], [3.48, 0.59, 0.65], [9.45, 10.41, 4.37], [4.38, 4.79, 9.94], [7.52, 10.49, 6.93], [2.97, 2.28, 9.77], [1.78, 7.25, 8.74], [10.29, 10.29, 8.4], [2.8, 5.51, 5.23], [9.7, 7.16, 0.63], [8.57, 5.61, 10.28], [7.14, 7.46, 1.4], [8.22, 2.47, 3.4], [6.42, 5.69, 8.46], [0.83, 7.87, 6.14], [5.34, 9.81, 0.72], [7.03, 2.38, 6.1], [9.55, 7.6, 3.25], [6.15, 2.74, 9.29], [10.81, 6.71, 9.5], [1.45, 4.82, 9.86], [8.79, 1.34, 8.33], [2.64, 9.87, 10.8], [0.92, 0.34, 10.7], [2.39, 3.28, 1.15], [11.47, 1.57, 2.86], [4.39, 0.54, 6.99], [4.62, 4.03, 7.13], [3.75, 8.23, 6.72], [0.81, 5.53, 2.91], [7.85, 11.6, 10.67], [9.33, 1.82, 0.49], [5.6, 4.58, 4.36], [0.45, 9.62, 3.71], [6.4, 1.59, 0.91], [1.24, 1.81, 7.7], [6.06, 0.07, 4.5], [4.36, 5.75, 1.38], [6.66, 4.15, 0.07], [9.4, 8.47, 6.69], [5.63, 8.39, 4.36], [0.39, 4.9, 7.42], [9.03, 4.36, 7.39], [10.65, 3.63, 4.79], [8.08, 8.69, 9.29], [10.9, 0.94, 5.57], [7.47, 6.48, 5.83], [4.6, 7.87, 10.76], [1.36, 10.85, 1.66], [4.88, 10.81, 9.57], [3.32, 10.78, 3.7], [1.55, 9.88, 7.79], [8.45, 5.12, 2.6], [10.71, 4.56, 0.17], [4.49, 2.28, 2.99], [10.67, 2.66, 9.68], [0.86, 7.42, 11.57], [2.55, 8.25, 2.39], [8.04, 11.08, 1.76]]}}, "density": {"method": "The volume that VASP's r²SCAN+rVV10 gave after the learned potential's quench.", "known_error": "It was 4% from the measured density (root mean square) in 45 oxide glasses and dense films.", "g_per_cm3": 5.57}, "thermal_conductivity": {"method": "Calculated by the harmonic theory of Allen and Feldman, in r²SCAN+rVV10 without spin, by our plane-wave PAW DFT code. That relaxed the cell's atoms again at its volume, to 0.003 eV/Å, and found its force constants by perturbation theory, at 500 eV and Γ. They were interpolated to 4×4×4 wavevectors, with the long-ranged forces of the Born charges. A mode's diffusivity sums its couplings to the others by the heat flux, and we gave that sum's delta function a Gaussian's standard deviation of 0.91 meV, which is four spacings of the lower half of the modes. The modes have Bose–Einstein statistics, and the structure is frozen at every temperature. Anharmonicity, the long free paths of sound waves, any electrons' heat and a film's interfaces are left out.", "known_error": "It usually reads low, and it failed its check on films. For about 55 bulk oxide glasses at room temperature, it gave a median 0.8 of the measured value, and 0.65 to 1.1 for eight in ten. About a quarter of those were measured as diffusivities, which we multiplied by our own heat capacities. For 19 oxide and nitride films the median was 0.8 too, but that range was 0.5 to 1.6, and it predicted the changes between one laboratory's films no better than assuming none. In–Zn and In–Ga–Zn oxides read 0.45 to 0.75, and no oxide of Hf or Zr could be checked. Other temperatures are nearly unchecked, and the cold values can be much lower still, as Si₃N₄'s was at 100 K.", "at_300_k_w_per_m_k": 0.702, "along_x_y_and_z_at_300_k_w_per_m_k": [0.719, 0.696, 0.692], "by_temperature_w_per_m_k": {"100 K": 0.403, "150 K": 0.53, "200 K": 0.612, "250 K": 0.666, "300 K": 0.702, "400 K": 0.746, "500 K": 0.769, "600 K": 0.783}}, "dielectric_response": {"method": "Perturbation theory in r²SCAN+rVV10 by our DFT code, on a shifted 2×2×2 mesh, with the ions' part from the harmonic modes at Γ. One soft mode can dominate that part in a cell.", "known_error": "These weren't themselves checked against measurements. In 356 oxide cells both constants were a median 2% above those of a method in VASP, whose static constant erred by about 25% against measured oxides. That one was 1.6 to 1.8 times too high for five of nine films with much La or Zr, and only 0.4 to 0.6 of the four highest measured constants, those of Nb₂O₅, SrTa₂O₆, LaLuO₃ and a bismuth borate.", "electronic_dielectric_constant": 3.9, "static_dielectric_constant": 24.9, "mean_born_charges_e": {"Al": 2.61, "La": 4.02, "O": -2.42}}, "run_times": ["r²SCAN+rVV10 relaxation, perturbation theory with a field and Allen–Feldman sums in our DFT code (100 atoms): 629 s on 16 vCPUs (AMD EPYC)."]}